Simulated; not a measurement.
{"formula": "SrYCuS3", "space_group": "Pnma", "property": "refractive index and optical absorption", "method": {"name": "r²SCAN by independent particles, moved to HSE06's gap, without excitons, local fields, phonons or spin–orbit coupling", "program": "dft", "known_error": "In our tests on 54 crystals with direct gaps over 1.2 eV, it missed the refractive index measured below the gap by 3% on average, while Abbe numbers were about a quarter too high, and absorption near the edge was often only half the measured."}, "notes": ["The onsets share the error of HSE06's gap. In our tests on 80 compounds of Cu or Ag, HSE06 missed the measured gap by 0.35 eV on average, and was usually too narrow.", "The remaining notes are on the crystal's structure and ground state.", "r²SCAN puts Cu's and Ag's filled d levels too high, so such a compound's gap is typically 0.6 to 1.1 eV too narrow, and can close."], "values": {"refractive_index_at_long_wavelengths": 2.4, "electronic_permittivity": 5.78, "refractive_index_at_589_nm": 2.55, "refractive_index_at_589_nm_by_polarisation": {"along a": 2.57, "along b": 2.57, "along c": 2.49}, "birefringence_at_long_wavelengths": 0.077, "birefringence_at_589_nm": 0.084, "abbe_number": null, "onset_of_direct_absorption_at_1_per_μm_eV": 2.87, "onset_above_band_gap_eV": 0.62, "onset_of_direct_absorption_at_10_per_μm_eV": 3.94, "direct_absorption_at_589_nm_per_μm": 0, "efficiency_of_an_ideal_solar_cell_0.5_μm_thick_by_direct_absorption_percent": 5.7}, "structure": {"cell": {"a": 10.267, "b": 3.932, "c": 12.987}, "sites": [["Sr", "4c", 0.2247, 0.25, 0.0018], ["Y", "4c", 0.4832, 0.25, 0.7584], ["Cu", "4c", 0.2659, 0.25, 0.2767], ["S", "4c", 0.0921, 0.25, 0.3903], ["S", "4c", 0.237, 0.25, 0.6741], ["S", "4c", 0.4495, 0.25, 0.3812]], "relaxed_in": "r²SCAN", "starting_structure": "a guess, made by putting other elements into another crystal's structure, and relaxing or resizing it with learned potentials"}, "ground_state": {"method": "r²SCAN", "program": "dft", "energy_above_hull_meV_per_atom": 0, "magnetic_order": "none"}, "notes_on_the_results": {"notes": ["Every transition is moved up by 0.71 eV, which makes the least direct gap 2.24 eV, as in HSE06. That is also its band gap.", "The transition across r²SCAN's least direct gap, at Γ, is forbidden or nearly so: its Kane energy 2|p|²/m is under 0.01 eV. The first transition at that point whose mean Kane energy is 1 eV or more lies 1.65 eV higher.", "Direct absorption that is under 1 per μm, but can still matter in a thick piece, begins at the least direct gap of 2.24 eV.", "Some polarisation reaches 1 per μm at 2.84 eV, and at 3.12 eV all of them do, a spread of 0.28 eV. By axis, it is first reached at 3.12 eV along a, 2.95 eV along b and 2.84 eV along c.", "Up to 9 eV, the mean ε₂, smoothed by 0.1 eV, has peaks of 10 at 4.5 eV and 7.7 at 8.3 eV.", "The mean index rises by 0.1295 from 656 to 486 nm, for an Abbe number of 11.9, which doesn't count, since the crystal absorbs at or near those wavelengths.", "Sunlight (AM1.5G) offers 9.9 mA/cm² above the band gap of 2.24 eV, of which a film 500 nm thick on a mirror, with no reflection at its front, absorbs 3.2. With only the radiative loss of a perfect absorber with that gap, a film's efficiency would be 5.7%."]}, "run_times": {"this_property": ["HSE06 single point with band energies (24 atoms, 24 k-points, bands at 3 k-points): 28 s on 32 vCPUs (Intel Xeon).", "r²SCAN single point with independent-particle optics (24 atoms, 40 k-points, 20-point k-mesh for the optics, 255 bands, k·p interpolation between the k-points): 3.6 min on 4 vCPUs (AMD EPYC).", "r²SCAN single point with independent-particle optics (24 atoms, 40 k-points, 1 k-point for the optics, 80 empty bands): 58 s on 4 vCPUs (AMD EPYC).", "Together these used 33 vCPU-minutes."]}}